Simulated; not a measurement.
{"formula": "EuAuSb", "space_group": "P6_3/mmc", "property": "surface energy and work function", "of": {"face": "(1 0 -1 2)", "termination": "AuSb, with 2 Eu at 0.48 Å beneath it as cut"}, "method": {"name": "r²SCAN+rVV10 on a slab", "program": "dft", "known_error": "In our r²SCAN tests on four faces of Fe and Ni, work functions were 0.25 to 1.0 eV too low, and Fe's mean surface energy matched measurement; other magnets' are untested."}, "notes": ["The slab was started in the crystal's magnetic order, and no other was tried at the face.", "The surface stress is rough: in our test on one face of a metal, it went from 0.8 to 1.9 N/m with the mesh and the thickness.", "The moments are sizes, for each element's outermost atoms, however deep those lie. Each is within a sphere whose radius is about 0.4 of its atom's shortest bond, so a change in that bond at the face changes the value by that alone.", "The cut breaks 11.1 Eu–Au (3.41 Å), 11.1 Eu–Sb (3.41 Å) and 3.7 Au–Sb (2.70 Å) bonds per nm², for the two new faces together.", "The slab is bare and stoichiometric. A learned potential (PET-OMat) chose its cut and starting positions, from which r²SCAN+rVV10 relaxed it. A reconstruction may have been missed, and no other thickness was tried.", "The values leave out spin–orbit coupling.", "The remaining notes are on the crystal's structure and ground state.", "r²SCAN can make the volume of a compound of divalent Eu 5% too small."], "caution": "The crystal's structure or ground state is in some doubt; see the notes after the results.", "structure": {"cell": {"a": 4.681, "c": 8.296}, "sites": [["Eu", "2a", 0, 0, 0], ["Au", "2c", "1/3", "2/3", 0.25], ["Sb", "2d", "1/3", "2/3", 0.75]], "relaxed_in": "r²SCAN+rVV10", "starting_structure": "a measured one from the Crystallography Open Database", "slab": {"atoms": 24, "thickness_A": 11.6, "surface_cell": {"a": 4.68, "b": 11.6, "gamma": 90.0}}}, "values": {"surface_energy_J_per_m2": 0.82, "work_function_eV": 3.85, "tensile_surface_stress_averaged_over_directions_N_per_m": 0.8, "outer_atoms_move_out_from_slab_middle_A": {"Au": -0.5, "Sb": 0.09}, "moment_within_spheres_of_topmost_atoms_μB": {"Eu": 6.88}, "their_moment_within_spheres_in_the_crystal_μB": {"Eu": 6.89}}, "ground_state": {"method": "r²SCAN+rVV10", "program": "dft", "energy_above_hull_meV_per_atom": 0, "magnetic_order": "ferromagnetic"}, "notes_on_the_results": {"notes": ["The remaining notes are on the crystal's structure and ground state.", "r²SCAN puts europium's filled 4f states too high, which often closes a gap, and then makes its magnetic order unreliable. In that functional the crystal's electrons nearly fill whole bands, so the real one may well be a semiconductor.", "Spin–orbit coupling takes the ground state's density of states at the Fermi level from 0.14 to 0.23 per eV per atom.", "r²SCAN+rVV10 can choose the wrong magnetic order in a metal."]}, "run_times": {"this_property": ["The learned potential PET-OMat, first guess at the structure, which DFT may not use (6 atoms): 9 s on 4 vCPUs (AMD EPYC).", "The learned potential PET-OMat, screening and relaxations of candidate slabs, 3 runs (at most 96 atoms): from 25 s (1 face) to 4.3 min (13 faces) on 16 vCPUs, summing to 5.5 min.", "r²SCAN+rVV10 relaxation in a fixed cell, 4 runs (spin-polarised, cell with vacuum): from 2.3 min (18 atoms, 40 k-points, 6 steps) to 4.3 min (24 atoms, 32 k-points, 6 steps) on 16 vCPUs (Intel Xeon), summing to 13 min.", "r²SCAN+rVV10 single point, 7 runs (spin-polarised): from 61 s (6 atoms, 1,344 k-points) to 2.2 min (18 atoms, 84 k-points, cell with vacuum) on 16 vCPUs, summing to 11 min.", "Together these used 7.8 vCPU-hours.", "These runs were for 4 cuts of its faces together."]}}